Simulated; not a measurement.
{"formula": "Zn2PN3", "space_group": "Cmc2_1", "property": "an insulator's quasiparticle gap, with spin–orbit coupling", "method": {"name": "G₀W₀ with spin–orbit coupling, starting from the crystal as relaxed in r²SCAN", "program": "dft", "run_in": "G₀W₀ with spin–orbit coupling", "as_run": ["G₀W₀ from r²SCAN, by the DFT code, on the structure that r²SCAN relaxed in the DFT code, with the screening's full dependence on frequency and without phonons. Each band edge is then moved as spin–orbit coupling moves it in r²SCAN. G₀W₀'s gap includes the effect of the self-energy's off-diagonal terms."], "by_quantity": ["band gap, least direct gap: G₀W₀ from r²SCAN, plus r²SCAN's shift by spin–orbit coupling"], "in_general": "One step of many-body perturbation theory corrects the band edges, usually r²SCAN's. With elements beyond Ni, each then moves as spin–orbit coupling moves it in r²SCAN. Excitons and phonons are left out. On 23 heavy-atom crystals it missed measured gaps by 0.2 eV on average and 0.9 at worst, mostly too wide. Beyond those, CsF's was 0.8 too narrow. Those tests extrapolated the basis, where this calculation takes the DFT code's correction for it, and their errors needn't hold where compact d or f levels form a band edge. None of these tests had the self-energy's off-diagonal terms. The DFT code calculates the quasiparticle levels, and r²SCAN's with and without the coupling. Our own scripts extrapolate the first in k-points, apply the DFT code's correction for the incomplete basis and the effect of its off-diagonal terms, interpolate them onto the crystal's denser bands, and add the coupling's effect.", "caveats": ["No parameter was fitted to measurement, but r²SCAN is G₀W₀'s usual start here because it came nearest to measured gaps in tests, which may have included this crystal."]}, "caution": "Some of these results are doubtful; see the notes after them.", "values": {"band_gap_by_G₀W₀_plus_r²SCAN's_shift_by_spin–orbit_coupling_in_eV": 4.56, "least_direct_gap_by_G₀W₀_plus_r²SCAN's_shift_by_spin–orbit_coupling_in_eV": 5.4, "excess_of_the_least_direct_gap_over_the_band_gap_by_G₀W₀_plus_r²SCAN's_shift_by_spin–orbit_coupling_in_eV": 0.84}, "structure": {"cell": {"a": 9.329, "b": 5.448, "c": 4.931}, "sites": [["Zn", "8b", 0.165, 0.1593, 0], ["P", "4a", 0, 0.3401, 0.4871], ["N", "4a", 0, 0.3811, 0.8335], ["N", "8b", 0.1445, 0.1958, 0.4043]], "relaxed_in": "r²SCAN", "starting_structure": "a calculated one from the Materials Project"}, "notes_on_the_results": {"notes": ["G₀W₀ from r²SCAN, by the DFT code, on the structure that r²SCAN relaxed in the DFT code, with the screening's full dependence on frequency and without phonons. Each band edge is then moved as spin–orbit coupling moves it in r²SCAN. G₀W₀'s gap includes the effect of the self-energy's off-diagonal terms.", "Band gap in G₀W₀, with spin–orbit coupling: 4.56 eV, indirect, from a point near k = (1, 0.32, 0) to Γ. The least direct gap is 5.40 eV, at Γ. Here k is in the reciprocal axes of the conventional cell. Without the coupling the band gap is 4.56 eV. The steps and the error that follow are of that gap.", "In r²SCAN, G₀W₀'s two edge states lie 3.12 eV apart. With bare exact exchange in place of r²SCAN's exchange and correlation they would lie 11.9 eV apart, so screening and the bands' mixing together take back 7.4 eV. The quasiparticles' weights Z are 0.79 at the top and 0.83 at the bottom.", "Convergence: 64 k-points, with the screening and the empty bands cut off at 100 eV, give an unconverged 4.35 eV between the two states that form the edges once the basis is corrected, but before the bands mix. Extrapolating the mesh, from 32 and 64 points, changes that by −0.01 eV. The DFT code's own correction for the incomplete basis, taken from two further runs on that finer mesh, one without it and one with it and with the program's own choice of bands and screening cutoff, changes it by +0.29 eV. The self-energy's off-diagonal terms, which let the bands mix, are from one more run on that mesh, and change the gap by −0.06 eV. An edge lies between the mesh's points, where the correction is interpolated. The numerical error is about ±0.25 eV, mostly from the basis. That error's share from the basis isn't measured for this crystal, but is taken as 40% of the correction, and at least 0.25 eV. That of the mixing isn't estimated, and is left out.", "Where r²SCAN mixes Zn's filled 3d levels into the valence top, the off-diagonal terms can undo part of that and raise the top, though no second code has checked by how much. The weights Z, the gaps between the same states and any remark on the bands' order are for the states before they mix. The compact d levels of Zn converge very slowly with the basis in GW, so where they form a band edge, the gap rests on the DFT code's correction for that basis, and may be off by a few tenths of an eV. But its accuracy isn't established for Zn, where the error may be larger.", "The self-energy's off-diagonal terms, which G₀W₀ usually leaves out, are included here. They change its band gap by −0.06 eV, and that figure may be off by an amount that isn't measured for this crystal."], "on_the_method": {"caveats": ["Where r²SCAN mixes Zn's filled 3d levels into the valence top, the off-diagonal terms can undo part of that and raise the top, though no second code has checked by how much. The weights Z, the gaps between the same states and any remark on the bands' order are for the states before they mix. The compact d levels of Zn converge very slowly with the basis in GW, so where they form a band edge, the gap rests on the DFT code's correction for that basis, and may be off by a few tenths of an eV. But its accuracy isn't established for Zn, where the error may be larger.", "The self-energy's off-diagonal terms, which G₀W₀ usually leaves out, are included here. They change its band gap by −0.06 eV, and that figure may be off by an amount that isn't measured for this crystal.", "An edge lies between the mesh's points, where the correction is interpolated. The numerical error is about ±0.25 eV, mostly from the basis. That error's share from the basis isn't measured for this crystal, but is taken as 40% of the correction, and at least 0.25 eV. That of the mixing isn't estimated, and is left out."], "uncertainty_of_the_calculation": {"band gap": "0.25 eV"}}}, "run_times": {"this_calculation": ["G₀W₀@r²SCAN quasiparticle energies with their ground state, 2 runs (12 atoms, 329 bands, 100 eV screening cutoff): 14 s (32 k-points) and 28 s (64 k-points) on 4 vCPUs (AMD EPYC).", "G₀W₀@r²SCAN quasiparticle energies without the basis correction, with their ground state (12 atoms, 64 k-points, 329 bands, 100 eV screening cutoff): 63 s on 4 vCPUs (Intel Xeon).", "G₀W₀@r²SCAN quasiparticle energies with the basis correction, with their ground state (12 atoms, 64 k-points, 226 bands, 100 eV screening cutoff): 68 s on 4 vCPUs (Intel Xeon).", "G₀W₀@r²SCAN quasiparticle energies with the basis correction and off-diagonal terms, with their ground state (12 atoms, 64 k-points, 226 bands, 100 eV screening cutoff): 4.6 min on 4 vCPUs (Intel Xeon).", "r²SCAN single point with band energies, 2 runs (12 atoms, 72 k-points): 5 s (bands at 1 k-point) and 7 s (bands at 13 k-points) on 4 vCPUs.", "r²SCAN+SOC single point with band energies (12 atoms, 72 k-points, with a search for the band edges over many further k-points): 12 s on 16 vCPUs (Intel Xeon).", "Together these used 34 vCPU-minutes."]}}